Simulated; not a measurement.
{"formula": "K2CaI2Cl2", "space_group": "I4/mmm", "property": "relaxed structure and formation energy", "method": {"name": "r²SCAN+rVV10", "program": "dft"}, "notes": ["A learned potential took the relaxation's first steps, and DFT finished it. No distortion of lower symmetry was looked for, except any that an order of spins or orbitals brings, so the crystal may be unstable against one.", "The values with spin–orbit coupling rest on a further run, with no atom moved. All the others leave it out.", "The hull is built from a list of measured and predicted phases of these elements, in the same method. Most of those were relaxed by a learned potential and then loosely by DFT, which in a few left the potential's cell as it was.", "The formation energy is relative to bcc K, fcc Ca, solid I₂ and Cl₂ molecules.", "Our list of phases has no other structure of this formula, so none was compared.", "The gap of a halide in r²SCAN+rVV10 is typically 25 to 35% too narrow, by our tests.", "With spin–orbit coupling a gap in r²SCAN+rVV10 is usually too narrow, so it needn't be nearer the real one than the gap without."], "structure": {"cell": {"a": 5.276, "c": 17.894}, "sites": [["K", "4e", 0, 0, 0.3683], ["Ca", "2a", 0, 0, 0], ["I", "4e", 0, 0, 0.1726], ["Cl", "4c", 0, 0.5, 0]], "relaxed_in": "r²SCAN+rVV10", "before_relaxation": {"source": "a calculated one from the Alexandria database", "space_group": "I4/mmm", "cell": {"a": 5.37, "c": 18.409}, "sites": [["K", "4e", 0, 0, 0.3653], ["Ca", "2a", 0, 0, 0], ["I", "4e", 0, 0, 0.1704], ["Cl", "4c", 0, 0.5, 0]]}}, "values": {"formation_energy_eV_per_atom": -2.152, "energy_above_hull_meV_per_atom": 19, "cohesive_energy_eV_per_atom": 3.52, "band_gap_eV": 4.67, "gap_is_direct": true, "least_direct_gap_eV": 4.67, "density_g_per_cm3": 2.95, "volume_Å3_per_atom": 35.57, "magnetic_order": "none", "formation_energy_with_spin_orbit_eV_per_atom": -2.144, "band_gap_with_spin_orbit_eV": 4.36, "least_direct_gap_with_spin_orbit_eV": 4.36, "dimensions_of_bonding": 3, "is_polar": false, "nearest_neighbours_Å": {"Ca–Cl": 2.64, "Ca–I": 3.09, "K–I": 3.5}, "neighbours": {"K": "5 I (1 at 3.50 and 4 at 3.80 Å) and 4 Cl at 3.54 Å", "Ca": "4 Cl at 2.64 Å and 2 I at 3.09 Å [CaCl₄I₂ octahedron]", "I": "1 Ca at 3.09 Å and 5 K (1 at 3.50 and 4 at 3.80 Å)", "Cl": "2 Ca at 2.64 Å (180° apart) and 4 K at 3.54 Å"}, "lowest_mixture_of_other_formulas": [{"formula": "KI", "space_group": "Fm-3m", "share_of_atoms": 0.571, "formation_energy_eV_per_atom": -1.693, "structure_is_from": "the Materials Project"}, {"formula": "CaCl2", "space_group": "Pbca", "share_of_atoms": 0.429, "formation_energy_eV_per_atom": -2.808, "structure_is_by_analogy": true}], "energy_above_that_mixture_meV_per_atom": 19}, "notes_on_the_results": {"notes": ["Through its 2 I and 4 Cl, Ca shares corners with 4 Ca (Ca–Cl–Ca 180°). That count leaves out K.", "The CaCl₂ in the mixture lies 10 meV per atom below a measured form, which is in space group Pnnm (COD 1011280).", "No moments survive from a start with parallel spins.", "The band gap is direct, at Γ."], "on_the_method": {"known_error": "On compounds with a large volume per atom in our tests, it missed measured formation enthalpies by 0.06 eV per atom and volumes by 1.7% on average. Its competing phases and elements may have used any of our builds. Put on one zero, their energies agreed within 0.13 meV per atom in nine of ten, but about one magnetic run in fifty ended in another state."}}, "run_times": {"relaxation_and_ground_state": ["The learned potential PET-MAD, first guess at the structure, which DFT may not use (7 atoms): 23 s on 4 vCPUs (AMD EPYC).", "r²SCAN+rVV10 single point, 2 runs (7 atoms): 9 s (32 k-points) and 21 s (36 k-points, spin-polarised) on 4 vCPUs (Intel Xeon).", "r²SCAN+rVV10 relaxation (7 atoms, 36 k-points, 7 steps): 16 s on 4 vCPUs (Intel Xeon).", "r²SCAN+rVV10 relaxation (7 atoms, 147 k-points, 2 steps): 4 s on 16 vCPUs (AMD EPYC).", "r²SCAN+rVV10 single point with band energies, 2 runs (7 atoms, 36 k-points): 8 s (bands at 3 k-points) and 13 s (bands at 49 k-points) on 4 vCPUs (Intel Xeon).", "r²SCAN+rVV10+SOC single point with band energies (7 atoms, 32 k-points, bands at 8 k-points): 29 s on 4 vCPUs (Intel Xeon).", "r²SCAN+rVV10+SOC single point with band energies (7 atoms, 32 k-points, with a search for the band edges over many further k-points): 13 s on 16 vCPUs (Intel Xeon).", "Together these used 12 vCPU-minutes."]}}